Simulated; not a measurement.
{"formula": "GaSbO4", "space_group": "Cmmm", "property": "large polarons", "method": {"name": "r²SCAN, by Fröhlich's model and Feynman's solution of it, from the band masses, the Born charges and the vibrations at Γ", "program": "dft", "known_error": "In our tests on six simple semiconductors and halides, the electrons' coupling lay within 20% of the value that follows from measurements in five (listed by Devreese, arXiv:cond-mat/0004497) and was half of it in CuCl (whose measured phonon we took from memory), and holes, edges of d or f bands and compounds of Pb, Bi or Po weren't tested."}, "notes": ["Spin–orbit coupling is left out. Where an edge is made of the levels of Sb, other than s levels, it can change that carrier's mass severalfold, and the other values change with the mass.", "Masses are in electron masses, at the polar phonons' energy from each band edge, and α is the Fröhlich coupling. The model leaves out short-range forces, which can trap a carrier whatever its α.", "The remaining notes are on the crystal's structure and ground state.", "The gap in r²SCAN is typically 20 to 30% too narrow, by our tests."], "structure": {"cell": {"a": 6.38, "b": 6.614, "c": 3.063}, "sites": [["Ga", "2a", 0, 0, 0], ["Sb", "2c", 0.5, 0, 0.5], ["O", "4h", 0.1935, 0, 0.5], ["O", "4i", 0, 0.3052, 0]], "relaxed_in": "r²SCAN", "starting_structure": "a calculated one from the Materials Project"}, "values": {"electron_frohlich_coupling": 1.11, "electron_polaron_binding_meV": 83, "electron_polaron_mass_m_e": 0.3, "hole_frohlich_coupling": 2.66, "hole_polaron_binding_meV": 206, "hole_polaron_mass_m_e": 2.5, "mean_longitudinal_polar_phonon_meV": 74}, "ground_state": {"method": "r²SCAN", "program": "dft", "energy_above_hull_meV_per_atom": 0, "magnetic_order": "none"}, "notes_on_the_results": {"notes": ["ε∞ is 4.09 and ε₀ is 12.1, and 1/ε∞ − 1/ε₀, as a mean over directions, is 0.162. The longitudinal polar modes that screen most lie between 41 and 97 meV.", "Electrons, at Γ: the conductivity mass is 0.24, and α uses ⟨√m⟩² = 0.25. Summed over the polar modes, α is 1.11, and with a mean phonon of 74 meV the length √(ħ/2mω) is 14.5 Å. The polaron is bound by 83.3 meV, and its mass is 0.30.", "Holes, at Γ: the conductivity mass is 1.4, and α uses ⟨√m⟩² = 1.4. Summed over the polar modes, α is 2.66, and with a mean phonon of 74 meV the length √(ħ/2mω) is 6.0 Å. The polaron is bound by 206 meV, and its mass is 2.5."]}, "run_times": {"this_property": ["r²SCAN DFPT Γ-point phonons, permittivity and Born charges with their ground state (6 atoms, 216 k-points, further k-points of its own for the field's response): 58 s on 4 vCPUs (Intel Xeon 6975P-C).", "r²SCAN single point with band energies (6 atoms, 128 k-points, bands at 56 k-points): 5 s on 4 vCPUs (AMD EPYC).", "Together these used 4.2 vCPU-minutes."]}}